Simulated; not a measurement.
{"formula": "Tb3Cu3Sb4", "space_group": "I-43d", "property": "point defect", "of": {"defect": "interstitial H"}, "method": {"name": "DD-RSH-CAM supercell at one k-point, with the atoms held where r²SCAN left them after a search in PBEsol, and corrected for its size", "program": "VASP 6.6.1, with our DFT code for the band gap and the permittivities, and pydefect 0.10.1 for the correction", "known_error": "Hydrogen's levels were 0.13 eV from measured ones on average in eight semiconductors."}, "notes": ["Charges from +1 to −1 were calculated, in a supercell of 60 atoms whose images lie 9.6 Å apart. There, at one mean-value k-point, away from Γ, VASP relaxed eleven defect structures with PBEsol, and then, with r²SCAN, the best at each charge that the defect held. A relaxation stops, often at its first step in the second functional, once it is predicted to gain under 4 meV more in the first or 8 meV in the second, and that gain is counted. One that runs out of steps may have up to 50 meV left. The size correction (after Kumagai and Oba) uses a static permittivity of 27, from our DFT code's perturbation theory with r²SCAN. That functional gives this crystal a direct gap of only 0.46 eV, so the permittivity is a rough one, from a coarse k-mesh that avoids the points of high symmetry.", "Only its likeliest places were calculated, so a lower one may have been missed. Only the nearest neighbours are listed, so longer bonds may be left out.", "A shallow level's depth isn't the hybrid's own, since the model takes its mass and permittivity from the study in r²SCAN.", "The remaining notes are on the crystal's structure and ground state.", "Tb is calculated as trivalent, with its 4f electrons held in the core, so their moment and levels are left out. Its PAW file is pslibrary's, regenerated with an added f projector that was set by agreement with VASP.", "With spin–orbit coupling a gap in r²SCAN is usually too narrow, so it needn't be nearer the real one than the gap without.", "The ground state's values with spin–orbit coupling are our DFT code's without it, plus the changes that VASP finds in r²SCAN, since our DFT code can't add it with our PAW files that hold 4f electrons in the core."], "caution": "The crystal's structure or ground state is in some doubt; see the notes after the results.", "structure": {"cell": {"a": 9.564}, "sites": [["Tb", "12a", 0.375, 0, 0.25], ["Cu", "12b", 0.875, 0, 0.25], ["Sb", "16c", 0.0787, 0.0787, 0.0787]], "relaxed_in": "r²SCAN", "starting_structure": "a calculated one from the Materials Project"}, "values": {"host_band_gap_eV": 0.36, "stable_charges": [1, 0], "transition_levels": [{"charges": "+1/0", "above_valence_band_eV": 0.36, "below_conduction_band_eV": 0.0, "kind": "shallow donor"}]}, "ground_state": {"method": "r²SCAN", "program": "our DFT code", "energy_above_hull_meV_per_atom": 0, "magnetic_order_without_4f_moments": "none"}, "notes_on_the_results": {"notes": ["VASP then ran DD-RSH-CAM on three of the defect's structures and on the perfect cell, with the atoms held. Those are the states that were stable in r²SCAN or might become so, and the hybrid hasn't tested any other charge. The valence-band top is the perfect cell's highest level, moved by r²SCAN's step from its k-point to the true top, and the gap of 0.4 eV is DD-RSH-CAM's by our DFT code. These values leave out spin–orbit coupling, which narrows the ground state's gap by 0.10 eV. The 4f electrons of Tb are held in the core, so any band edge, level or trapping that they would bring is left out. DD-RSH-CAM's share of exact exchange falls from 100% at short range to 4% at long range, which is the inverse of the crystal's electronic permittivity, and is half way between at 0.4 Å. In our tests DD-RSH-CAM gives Cu₂O its measured gap, but makes those of CuCl, CuBr and CuI 0.5 to 0.8 eV too wide.", "As the Fermi level rises through the gap, the defect's charge goes from +1 to 0. (+1/0) is shallow: no deeper state of its electron was found, and a hydrogen-like model with a calculated band mass of 0.27 free-electron masses binds it by under 0.01 eV. No negative state was found to be stable in the gap (though the crossing (+1/−1) lies only 0.19 eV inside the conduction band).", "Counting from the valence-band top, the study from r²SCAN's energies, in HSE06's gap of 0.6 eV, has (+1/0) shallow, under 0.01 eV from the conduction-band bottom by a hydrogen-like model.", "At a charge of +1, it has 1 Sb at 1.84 Å.", "The remaining notes are on the crystal's structure and ground state.", "The ground state's band edges weren't searched for again with spin–orbit coupling, so its gap with that may be too wide.", "Without spin–orbit coupling, a narrow gap in r²SCAN of a compound of Sb, Te, Hg or Tl can be too wide as well as too narrow."]}, "run_times": {"this_property": ["Our DFT code, r²SCAN DFPT permittivity and Born charges with their ground state, 2 runs (20 atoms): 3.7 min (5×5×5 k-mesh, 10×10×10 k-mesh for the field's response in a reduced basis) and 4.4 min (3×3×3 k-mesh) on 16 vCPUs (AMD EPYC).", "Our DFT code, RPA@r²SCAN dielectric matrix at one q-point with its ground state (20 atoms, 1 k-point, 1,825 empty bands, 150 eV screening cutoff): 74 s on 16 vCPUs (Intel Xeon).", "Our DFT code, DD-RSH-CAM single point (20 atoms, 32 k-points): 2.6 min on 16 vCPUs (AMD EPYC).", "Our DFT code, DD-RSH-CAM's screened stand-in single point with band energies (20 atoms, 32 k-points, bands at 1 k-point): 2.3 min on 16 vCPUs (AMD EPYC).", "Our DFT code, r²SCAN single point (20 atoms, 3×3×3 k-mesh): 27 s on 4 vCPUs (Intel Xeon).", "Our DFT code, HSE06 single point with band energies (20 atoms, 32 k-points, bands at 1 k-point): 5.8 min on 16 vCPUs (Intel Xeon).", "Our DFT code, r²SCAN single point with band energies (20 atoms, 4×4×4 k-mesh, bands at 4 k-points): 62 s on 4 vCPUs (Intel Xeon).", "Our DFT code, r²SCAN DFPT Γ-point phonons with their ground state (20 atoms, 3×3×3 k-mesh): 13 min on 16 vCPUs (AMD EPYC).", "pydefect, finite-size charge corrections, 13 runs: 2 s each on 4 vCPUs, summing to 26 s.", "Its runs, timed or not, include those on the perfect crystal, and the semilocal search for the defect's structures."]}}